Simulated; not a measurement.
{"formula": "Cs3Li2PuCl9", "space_group": "P-3m1", "property": "effective masses", "method": {"name": "r²SCAN+rVV10 without spin–orbit coupling or phonons, as the bare bands' conductivity masses, averaged over each edge's carriers at 300 K", "program": "The DFT code and BoltzTraP2 26.3.1", "known_error": "We have no test on magnets or on bands as narrow as its electrons', whose masses depend strongly on the functional, and whose real carriers often hop as small polarons."}, "notes": ["A carrier's mass is the harmonic mean over directions.", "The distance to the next band is the least at one k-point, among the states within 0.1 eV of the edge.", "A density-of-states mass is that of one band with both spins which would hold as many carriers.", "The moments are held in their order, which a real crystal may have lost at 300 K. Another order, even of nearly the same energy, can halve or double a heavy mass.", "Values are capped at 50 mₑ. A heavier mass is only rough, and the interpolation's noise can make it far too light.", "In reality an actinide's 5f bands are much changed by spin–orbit coupling and by correlation, which are left out, so the figures for any edge that is made of them are only a rough guide.", "The remaining notes are on the crystal's structure and ground state.", "A partly filled 5f shell has several states in r²SCAN, and a calculation can end in one that is up to 0.1 eV per atom above the lowest, with another gap and another ranking of the magnetic orders.", "r²SCAN puts the filled 5f levels of plutonium too high and the empty ones too low, so the real gap may be much wider than r²SCAN's, as it was by 1.5 to 2 eV in our tests of three dioxides.", "r²SCAN+rVV10 can choose the wrong magnetic order, or give one to a crystal that really has none."], "caution": "Some of these results are doubtful; see the notes after them.", "structure": {"cell": {"a": 7.316, "c": 9.197}, "sites": [["Cs", "1a", 0, 0, 0], ["Cs", "2d", "1/3", "2/3", 0.306], ["Li", "2d", "1/3", "2/3", 0.895], ["Pu", "1b", 0, 0, 0.5], ["Cl", "3e", 0.5, 0, 0], ["Cl", "6i", 0.1664, 0.8336, 0.6642]], "relaxed_in": "r²SCAN+rVV10", "starting_structure": "a calculated one from the Alexandria database"}, "values": {"electron_mass_mₑ": 37, "electron_masses_by_direction_mₑ": {"in the ab plane": 48, "along c": 26}, "electron_density_of_states_mass_mₑ": 6.9, "effective_density_of_conduction_states_at_300_K_per_cm3": 4.6e+20, "conduction_bottom_at": "A", "distance_to_the_next_conduction_band_of_its_spin_eV": 0.19, "distance_to_the_conduction_bottom_of_the_other_spin_eV": 1.07, "hole_mass_mₑ": 2.9, "hole_masses_by_direction_mₑ": {"in the ab plane": 1.9, "along c": "over 50"}, "hole_density_of_states_mass_mₑ": 6.7, "effective_density_of_valence_states_at_300_K_per_cm3": 4.4e+20, "valence_top_at": "A", "distance_to_the_next_valence_band_of_its_spin_eV": 0.0, "distance_to_the_valence_top_of_the_other_spin_eV": 0.0}, "ground_state": {"method": "r²SCAN+rVV10", "program": "dft", "energy_above_hull_meV_per_atom": 12, "magnetic_order": "ferromagnetic", "kind_of_order_is_decided_in_this_method": false}, "notes_on_the_results": {"notes": ["Holes, whose edge lies at A: 1.95 mₑ in the ab plane and 220 along c, with a harmonic mean of 2.91. Their density-of-states mass, that of one band with both spins which would hold as many carriers as all their valleys do, is 6.73 mₑ. At the edge's own wavevector, the next band of its spin lies 0.03 eV lower. Among the states within 0.1 eV of the edge, that vertical distance falls to zero. The other spin's edge lies at about the same level.", "The gap of these bands, 0.96 eV, is well under HSE06's, 2.05, so their edges may be other states than the real ones, or have other shapes.", "The remaining notes are on the crystal's structure and ground state.", "The ground state's moments on plutonium are the spins alone, without the orbital moments that spin–orbit coupling brings. The real moments on plutonium, and their order, may be quite different, or they may vanish.", "The magnetic order is undecided, since the lowest states are too close to rank with confidence. The spins lie 7.3 Å or more apart and hardly couple, so they would be paramagnetic at all but the lowest temperatures."]}, "run_times": {"this_property": ["r²SCAN+rVV10 single point with band energies, 7 runs (15 atoms, 144 k-points, spin-polarised): from 36 s (bands at 135 k-points) to 2.5 min (bands at 320 k-points) on 16 vCPUs, summing to 9.8 min.", "BoltzTraP2, band interpolation and Boltzmann transport (15 atoms, 12 bands, 432 irreducible k-points): 12 s on 4 vCPUs (AMD EPYC).", "Together these used 2.6 vCPU-hours."]}}